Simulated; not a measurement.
{"formula": "Y4CON2", "space_group": "I4/mmm", "property": "plasma frequency and Fermi velocity", "method": {"name": "r²SCAN", "program": "The DFT code and BoltzTraP2 26.3.1", "known_error": "In our tests on 28 metals, its plasma frequencies missed the measured ones by 13% in the median and were mostly too high, most of all in the magnets Fe and FeSn, at 1.7 and 2.6 times the measured."}, "notes": ["BoltzTraP2 interpolated the bands from 7266 irreducible k-points. The sums over the Fermi surface are at 300 K, without spin–orbit coupling. The plasma frequency is Drude's, unscreened. All electrons are taken to have one mean free path λ, which isn't calculated. Correlations that make electrons heavier are left out."], "caution": "Some of these results are doubtful; see the notes after them.", "structure": {"cell": {"a": 4.918, "c": 9.883}, "sites": [["Y", "4c", 0, 0.5, 0], ["Y", "4e", 0, 0, 0.2465], ["C", "2a", 0, 0, 0], ["O", "2b", 0, 0, 0.5], ["N", "4d", 0, 0.5, 0.25]], "relaxed_in": "r²SCAN", "starting_structure": "a calculated one from the Alexandria database"}, "values": {"plasma_frequency_eV": 0.8, "rms_fermi_velocity_1e5_m_per_s": 4.21, "resistivity_times_mean_free_path_1e-16_ohm_m2": 334, "lowest_plasma_frequency_eV": 0.72, "highest_plasma_frequency_eV": 0.83, "resistivity_times_mean_free_path_along_best_axis_1e-16_ohm_m2": 319, "resistivity_times_mean_free_path_along_worst_axis_1e-16_ohm_m2": 369}, "ground_state": {"method": "r²SCAN", "program": "dft", "energy_above_hull_meV_per_atom": 0, "magnetic_order": "none"}, "notes_on_the_results": {"notes": ["The plasma frequency is 0.83 eV in the ab plane and 0.72 along c, with a root mean square of 0.80. On their own k-mesh, these sums have 0.020 states per eV and atom at the Fermi level.", "The resistivity times λ is 319 × 10⁻¹⁶ Ω m² in the ab plane and 369 along c, with a harmonic mean of 334.", "In this method it has few carriers, whose number rests on a slight overlap of the bands, so these figures are only rough.", "The remaining notes are on the crystal's structure and ground state.", "The ground state's bands, in r²SCAN, touch or overlap only slightly, and that functional can close a real gap."]}, "run_times": {"this_property": ["r²SCAN single point with band energies, 2 runs (8 atoms, 400 k-points): 10 s (bands at 66 k-points) and 14 s (bands at 180 k-points) on 4 vCPUs (AMD EPYC).", "r²SCAN single point with band energies, 12 runs (8 atoms, 400 k-points): from 7 s (bands at 320 k-points) to 24 s (bands at 2,422 k-points) on 16 vCPUs (AMD EPYC), summing to 2.5 min.", "BoltzTraP2, band interpolation and Boltzmann transport, 5 runs (8 atoms, 5 bands): from 3 s (66 irreducible k-points) to 39 s (2,555 irreducible k-points) on 4 vCPUs (AMD EPYC), summing to 60 s.", "BoltzTraP2, band interpolation and Boltzmann transport (8 atoms, 5 bands, 7,266 irreducible k-points): 4.2 min on 32 vCPUs (Intel Xeon).", "Together these used 3.0 vCPU-hours."]}}